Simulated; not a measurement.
{"formula": "Ba4BiInO8", "space_group": "Cmmm", "property": "Seebeck coefficient against doping and temperature", "of": {"carriers": "holes"}, "method": {"name": "Boltzmann equation at a constant relaxation time, on HSE06's bands with spin–orbit coupling, as our own script fitted them to its levels and r²SCAN's", "program": "The DFT code and BoltzTraP2 26.3.1", "known_error": "In our only tests with gaps over 1 eV in r²SCAN, on three oxides and TiCoSb, whose gaps reach 2.2 eV, it fell short of all 14 measured coefficients, typically by a third."}, "notes": ["BoltzTraP2 interpolated the bands from 141 k-points that symmetry leaves distinct, and misses further points near the edges by about 2 meV.", "Each mass is that of one parabolic band with as many holes and the same conductivity or Seebeck coefficient.", "The values without an axis are for grains of all orientations side by side.", "While one sign of carrier conducts, the coefficient depends on how the relaxation time changes with energy, and not on its length. The second set of values has scattering in proportion to the density of states, which in doped crystals missed measurements by more, nearly always falling short, and sometimes had the wrong sign.", "Doping only moves the Fermi level in the static crystal's bands, which is crude at 10²¹ per cm³. Phonon drag and polarons are left out, and whether the crystal can be so doped or so heated isn't calculated.", "The remaining notes are on the crystal's structure and ground state.", "The gap of an oxide of Zn, Cd, In or tetravalent Sn in r²SCAN is often half the real one."], "caution": "Some of these results are doubtful; see the notes after them.", "structure": {"cell": {"a": 6.022, "b": 13.324, "c": 6.026}, "sites": [["Ba", "4i", 0, 0.3556, 0], ["Ba", "4j", 0, 0.1472, 0.5], ["Bi", "2a", 0, 0, 0], ["In", "2c", 0.5, 0, 0.5], ["O", "4i", 0, 0.1596, 0], ["O", "4j", 0, 0.3395, 0.5], ["O", "8o", 0.2465, 0, 0.2436]], "relaxed_in": "r²SCAN", "starting_structure": "a calculated one, made by putting other elements into a structure from the Materials Project or the Crystallography Open Database and relaxing it with the learned potential PET-OMat"}, "values": {"net_doping_per_cm3": [1e+18, 1e+19, 1e+20, 1e+21], "seebeck_coefficient_microvolt_per_K": {"300 K": [628, 430, 236, 70], "600 K": [705, 507, 310, 126], "900 K": [758, 559, 362, 174]}, "seebeck_coefficient_with_scattering_by_density_of_states_microvolt_per_K": {"300 K": [590, 393, 206, 55], "600 K": [670, 472, 276, 83], "900 K": [711, 512, 314, 118]}, "seebeck_coefficient_by_axis_microvolt_per_K": {"a": {"300 K": [631, 433, 239, 69], "600 K": [705, 507, 309, 122], "900 K": [755, 557, 360, 171]}, "b": {"300 K": [593, 396, 204, 65], "600 K": [711, 513, 320, 179], "900 K": [808, 610, 415, 242]}, "c": {"300 K": [632, 434, 238, 71], "600 K": [704, 505, 308, 121], "900 K": [750, 552, 354, 164]}}, "conductivity_over_relaxation_time_1e18_per_ohm_m_s": {"300 K": [0.014, 0.14, 1.3, 12], "600 K": [0.012, 0.12, 1.2, 10], "900 K": [0.0093, 0.092, 0.91, 7.9]}, "conductivity_over_relaxation_time_by_axis_1e18_per_ohm_m_s": {"a": {"300 K": [0.019, 0.18, 1.8, 17], "600 K": [0.016, 0.16, 1.6, 14], "900 K": [0.013, 0.13, 1.2, 11]}, "b": {"300 K": [0.0037, 0.037, 0.33, 2.1], "600 K": [0.0027, 0.027, 0.26, 2.3], "900 K": [0.0024, 0.024, 0.24, 2.3]}, "c": {"300 K": [0.019, 0.19, 1.9, 17], "600 K": [0.017, 0.17, 1.6, 14], "900 K": [0.013, 0.13, 1.3, 11]}}, "fermi_level_below_the_valence_band_top_eV": {"300 K": [-0.13, -0.07, 0.0, 0.12], "600 K": [-0.31, -0.19, -0.07, 0.09], "900 K": [-0.52, -0.34, -0.16, 0.04]}, "conductivity_mass_in_electron_masses": {"300 K": [2.0, 2.0, 2.1, 2.4], "600 K": [2.4, 2.4, 2.4, 2.8], "900 K": [3.0, 3.0, 3.1, 3.5]}, "seebeck_mass_in_electron_masses": {"300 K": [2.8, 2.8, 2.8, 2.4], "600 K": [2.6, 2.6, 2.6, 2.4], "900 K": [2.6, 2.6, 2.6, 2.6]}, "highest_power_factor_over_relaxation_time_1e10_W_per_m_K2_s": {"300 K": 8.6, "600 K": 17, "900 K": 24}, "doping_at_that_power_factor_per_cm3": {"300 K": 3e+20, "600 K": 6e+20, "900 K": 1e+21}, "seebeck_coefficient_at_that_power_factor_microvolt_per_K": {"300 K": 159, "600 K": 168, "900 K": 174}, "gap_of_these_bands_eV": 2.68}, "ground_state": {"method": "r²SCAN", "program": "dft", "energy_above_hull_meV_per_atom": 0, "magnetic_order": "none"}, "notes_on_the_results": {"notes": ["The bands are r²SCAN's, corrected by a fit to HSE06's own levels at 50 k-points. Near the edges the fit misses a point that is left out of it by about 7 meV, on average.", "The bands have a gap of 2.68 eV, against a gap of 1.95 eV in r²SCAN with spin–orbit coupling.", "Within 0.3 eV of their top, the valence bands have maxima at a point near k = (0.57, 0.01, 0.5) (2 valleys), at the zone-boundary point k = (0, 1, 0) (one valley, 0.21 eV lower), at Γ (one valley, 0.23 eV lower) and at a point near k = (0.13, 0.99, 0.35) (2 valleys, 0.29 eV lower). Here k is in the reciprocal axes of the conventional cell. Valleys with a barrier of under 15 meV between them count as one.", "The highest power factor is sought among the dopings of 10¹⁷ to 10²¹ per cm³ that give the coefficient the carriers' own sign, and leave the Fermi level within 0.5 eV of the gap. At 900 K it is still rising at one of those limits."]}, "run_times": {"this_property": ["r²SCAN+SOC single point with band energies, 5 runs (14 atoms, 36 k-points): from 10 s (bands at 8 k-points) to 1.7 min (bands at 118 k-points) on 16 vCPUs, summing to 2.5 min.", "Gaussian-process model of a hybrid's correction to the bands, 4 runs: 1 s each on 4 vCPUs (AMD EPYC), summing to 4 s.", "HSE06+SOC single point with band energies, 3 runs (14 atoms, 3×3×3 k-mesh, light settings): from 1.7 min to 2.2 min (both of those: bands at 12 k-points) on 16 vCPUs (Intel Xeon), summing to 6.1 min.", "BoltzTraP2, band interpolation and Boltzmann transport (14 atoms, 11 bands, 141 irreducible k-points): 3 s on 4 vCPUs (AMD EPYC).", "BoltzTraP2, band interpolation and search for valleys (14 atoms, 11 bands, 141 irreducible k-points): 2 s on 4 vCPUs (AMD EPYC).", "Together these used 2.3 vCPU-hours."]}}